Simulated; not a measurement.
{"formula": "Li2TiOsO6", "space_group": "R3", "property": "magnetic ground state among collinear orders", "method": {"name": "r²SCAN", "program": "dft", "known_error": "On oxides and halides that come out as metals without a U in our tests, it told rightly whether a magnet has a net moment or is an antiferromagnet in 25 of 44, and gave moments to 32 of 38 that have no magnetic order. Its competing phases and elements may have used any of our builds. Put on one zero, their energies agreed within 0.13 meV per atom in nine of ten, but about one magnetic run in fifty ended in another state."}, "notes": ["The moments are spins alone, and a site's is that within a sphere whose radius is about 0.4 of its atom's shortest bond. That holds only a third to three quarters of a 4d or 5d ion's spin.", "A label such as O1 counts that element's sites, in the structure's order.", "The values with spin–orbit coupling rest on a further run, with no atom moved and the spins started along c. All the others leave it out.", "Without a U, r²SCAN can turn an insulating oxide or halide with moments into a metal.", "The magnetic orders were compared without spin–orbit coupling, which is strong on Os, and can change which is lowest.", "r²SCAN can give a metal moments that are too large, or that the real one lacks, and can choose the wrong order."], "caution": "Some of these results are doubtful; see the notes after them.", "values": {"magnetic_order": "antiferromagnetic", "kind_of_order_is_decided_in_this_method": false, "net_moment_μB_per_formula_unit": 0.0, "site_moments_μB": {"Os": [0.75, -0.75], "O1": [0.08, -0.08], "O2": [0.03, -0.03]}, "with_spin_orbit": {"sizes_of_spin_moments_μB": {"Os": 0.69}}, "without_it_on_the_same_k_points": {"sizes_of_spin_moments_μB": {"Os": 0.75}}, "list_of_orders": [{"order": "the ground state's order (spins opposed in 2/3 of the Os–Os pairs at 5.04 Å and 1/3 at 5.32 Å)", "energy_meV_per_magnetic_atom": -13.9}, {"order": "spins opposed in none of the Os–Os pairs at 5.04 Å and all at 5.32 Å", "energy_meV_per_magnetic_atom": -3.8}, {"order": "parallel spins", "energy_meV_per_magnetic_atom": 0}, {"order": "spins opposed in 2/3 of the Os–Os pairs at 5.04 Å and 2/3 at 5.32 Å", "energy_meV_per_magnetic_atom": 13.5}]}, "structure": {"cell": {"a": 5.04, "c": 13.353}, "sites": [["Li", "3a", 0, 0, 0], ["Li", "3a", 0, 0, 0.5002], ["Ti", "3a", 0, 0, 0.2174], ["Os", "3a", 0, 0, 0.714], ["O", "9b", 0.0008, 0.3816, 0.458], ["O", "9b", 0.0522, 0.7091, 0.2929]], "relaxed_in": "r²SCAN", "starting_structure": "a calculated one, made by putting other elements into a structure from the Materials Project or the Crystallography Open Database and relaxing it with the learned potential PET-OMat"}, "ground_state": {"method": "r²SCAN", "program": "dft", "energy_above_hull_meV_per_atom": 37}, "notes_on_the_results": {"notes": ["By their coarse meshes of k-points, the list's energies can be several meV off.", "The magnetic order is undecided, since the states that were compared may fill their orbitals differently. The values are for the one that ends lowest. Spins are opposed in 2/3 of the Os–Os pairs at 5.04 Å and in 1/3 at 5.32 Å. The spins form alternating (101) layers, 4.1 Å apart.", "This is the lowest state found from 13 collinear starts. The list's distances and energies, per Os, are from rougher runs with fewer k-points, on the structure relaxed from parallel spins. With the two compared states relaxed and with the full k-points, this state lies 28 meV per Os below parallel spins. The list leaves out the state without moments, which lies at +176.", "This order drops a symmetry axis through the Os ions, whose partly filled d level can then take a filling of its orbitals that parallel spins may have missed. So its difference from parallel spins may not be a coupling of the spins, and the order is in doubt.", "In its magnetic order, a distortion shifts atoms by up to 0.01 Å, which is averaged out in the structure that is given."]}}